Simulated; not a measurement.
{"formula": "AuSbTe", "space_group": "P3m1", "property": "optical response and colour of a metal", "method": {"name": "r²SCAN+rVV10", "program": "dft", "known_error": "In our tests on 21 metals, its reflectance near 633 nm missed the measured one by 4 percentage points in the median, but by 19 to 28 in copper, TiN and AuAl₂, and in an earlier test by 38 in VN."}, "notes": ["The spectrum is that of independent particles, without local fields or spin–orbit coupling. The free electrons' damping isn't calculated, but taken as 0.1 eV. The transitions between bands are smeared by 0.1 eV, and their lifetimes, which would smooth peaks and dips, are left out.", "A reflectance is a flat surface's at normal incidence, and the colour is that of its mirror reflection in daylight. They and ε are means over polarisations. The film is free-standing and has that mean ε, and the sunlight is AM1.5G. The sphere is far smaller than the wavelength, and a value for a range is a mean over photon energy.", "r²SCAN+rVV10 puts the filled d bands of Au too high, so any transitions from them begin too low, in a true metal by some tenths of an eV.", "The lowest plasmon is taken as the first energy at which ε₁ rises through zero with an ε₂ under 2, or under 5 if that zero is sharp. The strongest peak of energy loss can lie far higher. Over 8 eV ε₁ often grazes zero, so the plasmon can be many eV wide, and another zero could have counted. Its energy hasn't been tested against measurement."], "values": {"unscreened_plasma_energy_of_free_electrons_eV": 6.45, "polarisation_of_plasmon_and_onset": "none, as they are those of the mean ε", "lowest_plasmon_eV": 16.03, "interband_onset_eV": null, "reflectance_percent": {"450 nm": 82, "550 nm": 82, "633 nm": 83, "650 nm": 82}, "permittivity_at_633_nm": {"ε1": -32, "ε2": 23}, "interband_ε2": {"0.5 eV": 105, "0.75 eV": 182, "1 eV": 79, "1.25 eV": 52, "1.5 eV": 43, "2 eV": 21, "3 eV": 6.7, "5 eV": 2.9}, "plasmonic_quality_−ε1/ε2_at_633_nm": 1.4, "colour_CIELAB": {"L*": 93, "a*": 0, "b*": 1, "C*": 1}, "sunlight_absorbed_by_an_opaque_piece_percent": 17, "daylight_through_a_10_nm_film_percent": 16, "width_of_hyperbolic_range_eV": 0.0, "absorption_of_a_small_sphere_in_water_um2_per_um3": {"400 to 700 nm": 7.4, "700 to 1350 nm": 1.7}, "mean_interband_ε2_from_800_to_2500_nm": 93}, "structure": {"cell": {"a": 4.128, "c": 5.131}, "sites": [["Au", "1a", 0, 0, 0], ["Sb", "1b", "1/3", "2/3", 0.2816], ["Te", "1c", "2/3", "1/3", 0.6923]], "relaxed_in": "r²SCAN+rVV10", "starting_structure": "a calculated one from the Alexandria database"}, "ground_state": {"method": "r²SCAN+rVV10", "program": "dft", "energy_above_hull_meV_per_atom": 35, "magnetic_order": "none"}, "notes_on_the_results": {"notes": ["The free electrons' plasma energy is 6.45 eV (6.4 across c and 6.5 along c). The mean ε₁ first rises through zero at 0.62 eV, but with an ε₂ of 150 that is too damped to count as a plasmon. The lowest zero that is sharp, or has little loss, is the plasmon at 16.03 eV.", "Up to 8 eV, the mean ε₂ of the transitions between bands has local peaks of 184 at 0.8 eV and 4.1 at 6.7 eV. It is already over 1 at 0.3 eV, the lowest energy that is looked at, so no onset is given. A clear window, in which it stays under 1 just above the plasmon, is looked for only where the plasmon lies under 5 eV.", "At 633 nm, depending on the polarisation, it reflects 81% across c and 85% along c, a contrast of 3 points by the unrounded values.", "Between 0.5 and 5 eV, a small sphere of it in water absorbs with its most prominent peak at 4.81 eV, where its cross-section for each volume is 175 μm² per μm³ and ε is −3.4 + 2.5i for the polarisation that absorbs most. The sphere's plasmon needs ε₁ near −3.5 and a small ε₂.", "From 7.29 eV to 7.50 eV, ε₁ is negative for one polarisation and positive for another. But to count as hyperbolic it has to be larger in size than ε₂ in both, and no such range is 0.05 eV wide. Within that stretch it comes nearest at 7.36 eV, where ε is −1.6 + 4.5i across c and 0.15 + 2.8i along c.", "The remaining notes are on the crystal's structure and ground state.", "The crystal lies 35 meV per atom above another structure of this formula, one from OQMD in space group C2/c."]}, "run_times": {"this_property": ["r²SCAN+rVV10 single point with independent-particle optics (3 atoms, 972 k-points, 49 bands, k·p interpolation between the k-points): 65 s on 4 vCPUs (Intel Xeon)."]}}